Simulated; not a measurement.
{"formula": "ScCo2AlC", "space_group": "Cmcm", "property": "plasma frequency and Fermi velocity", "method": {"name": "r²SCAN", "program": "The DFT code and BoltzTraP2 26.3.1", "known_error": "In our tests on 28 metals, its plasma frequencies missed the measured ones by 13% in the median and were mostly too high, most of all in the magnets Fe and FeSn, at 1.7 and 2.6 times the measured."}, "notes": ["BoltzTraP2 interpolated the bands from 285 irreducible k-points. The sums over the Fermi surface are at 300 K, without spin–orbit coupling. The plasma frequency is Drude's, unscreened. All electrons are taken to have one mean free path λ, which isn't calculated. Correlations that make electrons heavier are left out.", "The remaining notes are on the crystal's structure and ground state.", "r²SCAN puts the magnetic metals Cr, Fe and Co too low in energy beside many of their compounds, so one that has been made can seem unstable, most of all where that element is among its competing phases."], "values": {"plasma_frequency_eV": 3.24, "rms_fermi_velocity_1e5_m_per_s": 3.06, "resistivity_times_mean_free_path_1e-16_ohm_m2": 15.0, "lowest_plasma_frequency_eV": 2.75, "highest_plasma_frequency_eV": 3.55, "resistivity_times_mean_free_path_along_best_axis_1e-16_ohm_m2": 12.6, "resistivity_times_mean_free_path_along_worst_axis_1e-16_ohm_m2": 21.2}, "structure": {"cell": {"a": 3.581, "b": 10.425, "c": 6.715}, "sites": [["Sc", "4c", 0, 0.4555, 0.25], ["Co", "8f", 0, 0.1602, 0.0568], ["Al", "4c", 0, 0.7332, 0.25], ["C", "4a", 0, 0, 0]], "relaxed_in": "r²SCAN", "starting_structure": "a calculated one from the Alexandria database"}, "ground_state": {"method": "r²SCAN", "program": "dft", "energy_above_hull_meV_per_atom": 170, "magnetic_order": "none"}, "notes_on_the_results": {"notes": ["The plasma frequency is 3.55 eV along c, 3.38 along b and 2.75 along a, with a root mean square of 3.24. On their own k-mesh, these sums have 0.54 states per eV and atom at the Fermi level.", "The resistivity times λ is 12.6 × 10⁻¹⁶ Ω m² along c, 13.6 along b and 21.2 along a, with a harmonic mean of 15.0."]}, "run_times": {"this_property": ["r²SCAN single point with band energies, 3 runs (10 atoms, 384 k-points): from 7 s (bands at 285 k-points) to 24 s (bands at 320 k-points) on 16 vCPUs, summing to 40 s.", "BoltzTraP2, band interpolation and Boltzmann transport, 2 runs (10 atoms, 6 bands): 3 s (285 irreducible k-points) and 4 s (120 irreducible k-points) on 4 vCPUs (AMD EPYC).", "Together these used 11 vCPU-minutes."]}}